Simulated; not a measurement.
{"formula": "CdPoAt", "space_group": "C2/m", "property": "Bader charges", "method": {"name": "r²SCAN+rVV10, with Bader's analysis of the density", "program": "our DFT code", "known_error": "In our tests on over 100 crystals, our DFT code's and VASP's mean charges of an element differed by 0.01 e in the median, and by about 0.3 e at most, in perchlorates, where our DFT code's match a calculation with all the electrons."}, "notes": ["A Bader charge is not an oxidation state: in a salt it's usually smaller, and in an alloy it also counts how the atoms share the space.", "Our own script averages the atoms' charges, and gives any maximum of the density on a bond between two like atoms of a non-metal or metalloid to those atoms.", "The values leave out spin–orbit coupling.", "The remaining notes are on the crystal's structure and ground state.", "Nearly all the compounds of At and Po from which the hull is built are copies of like elements' compounds, so a missing competing phase is likelier than usual.", "Spin–orbit coupling, left out unless a result names it, is strong in At. In our r²SCAN tests it raised four astatides' formation energies by 0.2 eV per At atom, lowered KAtF₄'s by as much, and narrowed the astatides' gaps by up to 0.9 eV.", "The ground state's two gaps alone don't show whether spin–orbit coupling has inverted the bands.", "Without spin–orbit coupling, the gap in r²SCAN+rVV10 of a compound of Pb, Bi or Po can be far wider than the real one, as it is in PbTe and Bi₂Te₃.", "With spin–orbit coupling a gap in r²SCAN+rVV10 is usually too narrow, unless the bands are inverted, so it needn't be nearer the real one than the gap without."], "structure": {"cell": {"a": 13.13, "b": 4.581, "c": 8.003, "beta": 96.28}, "sites": [["Cd", "4i", 0.0652, 0, 0.2865], ["Po", "4i", 0.3925, 0, 0.9165], ["At", "4i", 0.151, 0, 0.6411]], "relaxed_in": "r²SCAN+rVV10", "starting_structure": "a guess, made by putting other elements into another crystal's structure, with its cell estimated from like compounds, by learned potentials and a fit to DFT's volumes"}, "values": {"mean_charges_e": {"Cd": 0.56, "Po": -0.17, "At": -0.39}, "mean_basin_volumes_Å3": {"Cd": 24.9, "Po": 43.9, "At": 50.8}}, "ground_state": {"method": "r²SCAN+rVV10", "program": "our DFT code", "energy_above_hull_meV_per_atom": 25, "magnetic_order": "none"}, "run_times": {"this_property": ["Our DFT code, r²SCAN+rVV10 single point with Bader charges (6 atoms, 192 k-points): 45 s on 4 vCPUs (Intel Xeon)."]}}